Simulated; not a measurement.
{"formula": "MgRuIn2", "space_group": "Cmcm", "property": "relaxed structure and formation energy", "method": {"name": "r²SCAN", "program": "dft", "known_error": "On alloys and other crystals with few anions or none in our tests, it missed measured formation enthalpies by 0.05 eV per atom and volumes by 1.5% on average. Its competing phases and elements may have used any of our builds. Put on one zero, their energies agreed within 0.13 meV per atom in nine of ten, but about one magnetic run in fifty ended in another state."}, "notes": ["A learned potential took the relaxation's first steps, and DFT finished it. No distortion of lower symmetry was looked for, except any that an order of spins or orbitals brings, so the crystal may be unstable against one.", "The hull is built from a list of measured and predicted phases of these elements, in the same method. Most of those were relaxed by a learned potential and then loosely by DFT, which in a few left the potential's cell as it was.", "In our tests the cohesive energies of 22 transition metals missed by 0.4 eV per atom on average, and a compound carries its elements' errors in proportion.", "The states at the Fermi level are averaged over about 0.1 eV.", "The formation energy is relative to hcp Mg, hcp Ru and tetragonal In.", "Our list of phases has no other structure of this formula, so none was compared."], "structure": {"cell": {"a": 3.454, "b": 10.458, "c": 8.685}, "sites": [["Mg", "4c", 0, 0.0495, 0.25], ["Ru", "4c", 0, 0.7567, 0.25], ["In", "8f", 0, 0.363, 0.046]], "relaxed_in": "r²SCAN", "before_relaxation": {"source": "a calculated one from the Alexandria database", "space_group": "Cmcm", "cell": {"a": 3.453, "b": 10.608, "c": 8.755}, "sites": [["Mg", "4c", 0, 0.0503, 0.25], ["Ru", "4c", 0, 0.7566, 0.25], ["In", "8f", 0, 0.3637, 0.0449]]}}, "values": {"formation_energy_eV_per_atom": -0.118, "energy_above_hull_meV_per_atom": 81, "cohesive_energy_eV_per_atom": 3.32, "band_gap_eV": 0.0, "states_at_fermi_level_per_eV_per_atom": 0.25, "unenhanced_sommerfeld_coefficient_mJ_per_K2_per_mol_of_atoms": 0.59, "density_g_per_cm3": 7.52, "volume_Å3_per_atom": 19.61, "magnetic_order": "none", "dimensions_of_bonding": 3, "is_polar": false, "nearest_neighbours_Å": {"Ru–In": 2.71, "Mg–Ru": 2.77}, "neighbours": {"Mg": "3 Ru (2 at 2.77 and 1 at 3.06 Å), 8 In (4 at 3.15 and 4 at 3.23 Å) and 2 Mg at 3.45 Å", "Ru": "6 In (4 at 2.71 and 2 at 2.86 Å) and 3 Mg (2 at 2.77 and 1 at 3.06 Å)", "In": "3 Ru (2 at 2.71 and 1 at 2.86 Å), 6 In (3 at 2.97 to 3.03 and 3 at 3.45 to 3.54 Å) and 4 Mg (2 at 3.15 and 2 at 3.23 Å)"}, "shortest_distances_of_other_pairs_Å": {"Ru–Ru": 3.45}, "lowest_mixture_of_other_formulas": [{"formula": "RuIn3", "space_group": "P4_2/mnm", "share_of_atoms": 0.6, "formation_energy_eV_per_atom": -0.243, "structure_is_from": "the Materials Project"}, {"formula": "Mg3Ru2", "space_group": "P4_132", "share_of_atoms": 0.25, "formation_energy_eV_per_atom": -0.138, "structure_is_from": "the Materials Project"}, {"formula": "Mg2In", "space_group": "P-62m", "share_of_atoms": 0.15, "formation_energy_eV_per_atom": -0.13, "structure_is_from": "the Materials Project"}], "energy_above_that_mixture_meV_per_atom": 81}, "notes_on_the_results": {"notes": ["No moments survive from a start with parallel spins.", "Its electrons could fill whole bands, but these overlap the next by at least 0.70 eV."]}, "run_times": {"relaxation_and_ground_state": ["The learned potential PET-MAD, first guess at the structure, which DFT may not use (8 atoms): 19 s on 4 vCPUs (Intel Xeon).", "r²SCAN single point, 4 runs (8 atoms): from 8 s (81 k-points, spin-polarised) to 19 s (576 k-points) on 4 vCPUs (AMD EPYC), summing to 49 s.", "r²SCAN relaxation (8 atoms, 288 k-points, 6 steps): 9 s on 16 vCPUs (AMD EPYC).", "r²SCAN single point with band energies (8 atoms, 288 k-points, bands at 238 k-points): 11 s on 16 vCPUs (Intel Xeon).", "Together these used 9.9 vCPU-minutes."]}}